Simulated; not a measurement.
{"property": "adsorption energy", "adsorbate": "Ti(OMe)4", "adsorbate_name": "tetramethoxotitanium", "adsorbate_formula": "C4H12O4Ti", "surface": "Ir(111), with a quarter layer of O in fcc hollows (2×2)", "series": ["Adsorption of compounds of Ti on Ir(111), with a quarter layer of O in fcc hollows (2×2), changing the ligands"], "definition": "The energy of the slab with one adsorbate, less those of the relaxed clean slab and the free adsorbate, so that a negative one means binding. It has no zero-point, thermal or spin–orbit term.", "method": "Plane-wave PAW DFT, with a dipole correction and Gaussian smearing of 0.2 eV, extrapolated to none. r²SCAN+rVV10 relaxed the slabs at a cutoff of 570 eV with a shifted 2×2 mesh, and their energies are single points with a shifted 3×3 mesh. rev-vdW-DF2 and vdW-DF2 each relaxed the lowest structure and its references again, with no search of its own (so a looser form may be lower in it) and with the slab scaled to its own lattice, at 510 eV (570 for vdW-DF2). The free adsorbate is in a box, at Γ with 0.01 eV of smearing, relaxed from a conformer that the learned potential OrbMol chose. The DFT code's cutoffs are the middle of a smooth edge, and its single points have its search for lower electronic states. The slab's runs have no spin, and that with the adsorbate was tested for a magnetic state.", "slab": "The slab was cut from the bulk crystal, with 4 atomic layers. The lowest 2 are held at the bulk's places. Its cell has 64 Ir and 4 O, and one adsorbate on one side, which is 0.98 per nm².", "search": "The learned potential PET-MAD with D3 and another learned potential proposed poses from 240 starts and 48 further moves. DFT took a few steps in 10 trials, and went on to relax 3. The search was for the whole molecule, and didn't look for its reactions, whose products may lie much lower. Starts were put in contact, so a barrier may lie between the gas and a structure here.", "known_errors": "This sort of face wasn't checked against measurements. On others r²SCAN+rVV10 mostly bound small adsorbates too strongly, with mean errors of 23% for atoms, radicals and CO on bare metals, 31% for other molecules there and 41% on bare conducting compounds. Against the RPA on its own structures, on Cu, Ru, Mo and TiN, r²SCAN+rVV10 bound molecules more strongly by 0.42 eV on average (44%, in 38 cases), and atoms and radicals by 0.45 eV (12%, in 17). rev-vdW-DF2 did so by 21% and 13%. In 70 random cases, two searches that were at least as thorough as this one differed by over 0.05 eV in five (by up to 1.2 eV, or about 50%), and in a sixth only one of them found a minimum with the molecule whole. So a lower structure is missed in a few per cent or more. In 25 cases, 1.3 to 2 times the area moved the energy by 0.02 eV on average (1%), and 0.19 at most. On ten metallic faces two more held layers moved CO's and O's energies by 0.06 eV on average (2%), and by 0.13 at most. ", "notes": ["The energies count from a single molecule, but its vapour can be largely dimers or larger clusters, from which it would bind less strongly."], "adsorption_energy_eV": {"r²SCAN+rVV10": -2.73, "rev-vdW-DF2": -2.14, "vdW-DF2": -1.27}, "agreement": "The 3 functionals agree on the sign. They span 1.46 eV, or 53% of r²SCAN+rVV10's value.", "in_r²SCAN+rVV10": {"geometry": {"about": "A bond here is a distance within 0.4 Å of the sum of two covalent radii, or 0.3 Å with H.", "binding": "Its Ti is bonded to 1 O of the surface; 3 of its O are each bonded to 1 Ir of the surface. Within the slab 2 Ir–O bonds opened.", "bonds_to_the_surface": {"adsorbate Ti (which had bonds to 4 O) to surface O (which had bonds to 3 Ir)": {"ang": [1.76], "bond_index_ICOBI": [1.22]}, "adsorbate O (which had bonds to 1 C and 1 Ti) to surface Ir (which had 1 O among its neighbours)": {"ang": [2.1, 2.14], "bond_index_ICOBI": [0.33, 0.34]}, "adsorbate O (which had bonds to 1 C and 1 Ti) to surface Ir": {"ang": [2.1], "bond_index_ICOBI": [0.36]}}, "height_of_its_lowest_O_over_the_outermost_O_ang": 0.66, "its_most_changed_bonds_free_and_adsorbed_ang": {"Ti–O": [[1.804, 2.079], [1.804, 2.049], [1.804, 1.971], [1.804, 1.795]], "C–O": [[1.401, 1.424], [1.401, 1.422], [1.401, 1.421], [1.401, 1.408]], "C–H": [[1.095, 1.105], [1.094, 1.101], [1.094, 1.091], [1.095, 1.093]]}, "largest_move_in_the_slab_but_for_H_ang": {"O": 2.12}, "shortest_distance_to_its_periodic_images_ang": 4.2}, "parts_of_the_energy_eV": {"straining_the_slab": 2.27, "straining_the_adsorbate": 2.84, "between_its_periodic_images_without_the_slab": 0.0, "joining_the_two_in_those_shapes": -7.84}, "rVV10's_term_within_the_whole_eV": -1.06, "bader_charges_e": {"net_on_the_adsorbate's_atoms": 0.13, "at_its_closest_bonds_before_and_after": {"adsorbate Ti (which had bonds to 4 O)": [2.26, 2.22], "surface O (which had bonds to 3 Ir)": [-0.83, -0.95], "surface Ir": [-0.06, 0.2], "adsorbate O (which had bonds to 1 C and 1 Ti)": [-1.17, -1.11]}}, "dipole_of_the_free_adsorbate_debye": 0.04, "work_function_clean_and_covered_eV": [5.76, 4.3], "d_band_centre_of_the_clean_site_from_the_fermi_level_eV": {"Ir": -2.51}, "other_relaxed_structures": [{"binding": "Its Ti is bonded to 1 O of the surface; 3 of its O are each bonded to 1 Ir of the surface. Within the slab 2 Ir–O bonds opened.", "closest_bonds": ["adsorbate Ti (which had bonds to 4 O) to surface O (which had bonds to 3 Ir), 1.75 Å", "adsorbate O (which had bonds to 1 C and 1 Ti) to surface Ir, 2.10 Å"], "energy_from_the_same_zero_eV": -2.7}, {"binding": "Its Ti is bonded to 1 Ir and 1 O of the surface; 2 of its O are each bonded to 1 Ir of the surface.", "closest_bonds": ["adsorbate Ti (which had bonds to 4 O) to surface Ir (which had 1 O among its neighbours), 2.65 Å", "adsorbate Ti (which had bonds to 4 O) to surface O (which had bonds to 3 Ir), 2.09 Å"], "energy_from_the_same_zero_eV": -2.51}], "structure": {"about": "In Å, from the slab's nearest atom, with z along the outward normal.", "cell_ang": [[10.844, 0.0, 0.0], [-5.422, 9.391, 0.0], [0.0, 0.0, 32.0]], "adsorbate": ["Ti -0.85 1.37 0.69", "C -0.25 0.27 3.40", "O -0.75 1.20 2.48", "H -1.09 -0.17 3.96", "H 0.29 -0.54 2.89", "H 0.42 0.77 4.11", "C -1.49 4.22 0.88", "O -1.80 3.02 0.18", "H -2.35 4.89 0.85", "H -0.62 4.73 0.42", "H -1.24 3.96 1.91", "C 1.96 2.25 1.00", "O 0.80 2.57 0.25", "H 2.36 1.26 0.72", "H 1.71 2.24 2.06", "H 2.74 3.00 0.82", "C -3.72 0.63 1.13", "O -2.63 0.48 0.22", "H -4.12 1.65 1.09", "H -3.34 0.42 2.13", "H -4.51 -0.08 0.88"], "nearest_atoms_of_the_slab": ["O 0.00 0.00 0.00", "Ir -1.69 2.84 -1.91", "Ir -2.97 0.42 -1.85", "Ir 1.06 2.75 -1.86", "O -5.74 1.97 -0.64", "O -3.00 6.68 -0.64", "Ir -0.29 5.11 -1.97", "Ir 2.43 0.41 -1.98", "Ir -3.04 5.10 -1.94", "Ir -0.24 0.34 -1.96", "Ir 3.74 2.79 -1.91", "Ir -5.71 0.36 -1.89", "Ir -4.37 2.80 -1.92", "Ir -4.41 -1.90 -1.88", "O -3.02 -2.71 -0.63", "Ir -1.63 -1.97 -1.93", "Ir 2.42 5.07 -1.89", "Ir -1.60 7.48 -1.89"]}}, "as_the_other_functionals_relaxed_it": {"rev-vdW-DF2": {"lattice_longer_by_percent": 0.6, "bond_from_its_Ti_to_O_ang": 1.77}, "vdW-DF2": {"lattice_longer_by_percent": 4.0, "bond_from_its_Ti_to_O_ang": 1.78}}, "orbital_levels_from_the_vacuum_eV": {"about": "An empty level within 1.2 eV of the vacuum is left out.", "r²SCAN+rVV10": {"free_adsorbate": {"highest_filled": -6.44, "lowest_empty": -1.54}}}, "runs_below": "They are those on the slab with its adsorbate, and any that ran out of memory. The references' had like inputs, and are left out with their warnings. The first steps were stopped after six on purpose, which the DFT code can call a failure.", "run_times": ["run in the DFT code that needed more memory: 54 s on 8 vCPUs (AMD EPYC).", "relaxations with a learned potential, and not DFT (89 atoms): 47 s on one shared H100.", "search for poses with the learned potential PET-MAD-S 1.6.0 and D3 (89 atoms): 2,011 s on 16 vCPUs (AMD EPYC).", "r²SCAN+rVV10 first steps from several poses in the DFT code, 3 runs (89 atoms): 692 to 2,604 s each on 8 vCPUs (AMD EPYC, Intel Xeon).", "r²SCAN+rVV10 relaxation, 3 runs (89 atoms): 211 to 786 s each on 8 vCPUs (AMD EPYC).", "r²SCAN+rVV10 single point, 3 runs (89 atoms): 456 to 3,617 s each on 16 vCPUs (AMD EPYC, Intel Xeon).", "rev-vdW-DF2 relaxation (89 atoms): 1,261 s on 8 vCPUs (Intel Xeon).", "rev-vdW-DF2 single point (89 atoms): 77 s on 16 vCPUs (AMD EPYC).", "vdW-DF2 relaxation (89 atoms): 861 s on 8 vCPUs (AMD EPYC).", "vdW-DF2 single point (89 atoms): 72 s on 16 vCPUs (AMD EPYC)."]}